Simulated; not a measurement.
{"step": "Ni(tmeda)* → Ni* + tmeda*", "abbreviations": {"tmeda": "tetramethylethylenediamine, C6H16N2"}, "face": "δ-Ni₂Si(100)", "about": "Part of a network of reactions for the thermal atomic layer deposition of Ni2Si on itself. The slab was cut from the crystal at rev-vdW-DF2's lattice (a = 5.016, b = 3.715, c = 7.040 Å), and is 6.9 Å thick, with its lowest 44% of atoms held and Ni outermost. In rev-vdW-DF2 it had the lowest surface energy, by only 1 to 3%, of 57 endings of 9 low-index faces that aren't polar, each in its smallest cell, at chemical potentials midway between those of the film's equilibria with its two neighbouring solids. In rev-vdW-DF2's tests of this slab with Cl, CO and an adatom, a finer k-mesh than the energies' moved an energy of adsorption by up to 0.007 eV (0.5%), a wider cell (where the site was the same) by 0.009 eV (0.7%), and more held layers by 0.07 eV (5.0%), where the percentages are of those energies' mean size. The film is taken to be this form of the crystal, though it may grow in another, or be amorphous.", "method": "Plane-wave PAW DFT in our DFT code. rev-vdW-DF2 made the structures and vibrations, from starts that learned potentials proposed, and r²SCAN+rVV10, optB88-vdW and RPBE are single points on those structures. optB88-vdW is close kin to rev-vdW-DF2, so their agreement shows little, and RPBE has no dispersion, so it binds large fragments too weakly. A star marks what is adsorbed. Each fragment is alone in its cell on a clean face, where a film that grows is crowded and rough. Energies are electronic, with no zero-point energy unless they say so. The slab is Ni48Si24, with its lowest 32 atoms held, in a cell of 1.05 nm² by 25 Å, with a dipole correction. Its k-mesh is 2×2 shifted for structures and 3×3 for energies, which are extrapolated from a Gaussian smearing of 0.2 eV. Each energy had a search for lower electronic states. rev-vdW-DF2's also tested for a magnet, and the other methods have spin only where it found one. Wavenumbers are with the slab held still, so by the reduced mass the stretch of a bond to one of its atoms is too low, by up to about half where that atom is much the lighter. Reactants and products are each at their lowest found, and apart, from runs that aren't among those timed here. Atoms count as bonded within 1.22 times the sum of their covalent radii plus 0.1 Å, and hollows of different stacking aren't told apart.", "search": "The learned potential PET-MAD began 32 scans, and refined the lowest, which it also tried at 24 other places. Another learned potential climbed from 32 copies of the lowest tops. DFT tried 3 of the lowest paths, and a lower one may exist. Moves between sites and conformers are taken to be faster than the step. One calculator jumped between all these structures, which is the likely cause of any warning on its trajectory's energy.", "known_errors": ["Against 15 barriers of small molecules on Ru, Rh, Ir and NiAl, derived from measurements (three are those of functionals that match molecular beams, one of them RPBE), the mean absolute error was 0.41 eV (46% of the mean size) in rev-vdW-DF2, 0.50 (55%) in r²SCAN+rVV10, 0.35 (39%) in optB88-vdW and 0.16 (18%) in RPBE. On average rev-vdW-DF2 put the 7 from the gas 0.56 eV (77%) too low, the 5 splittings on the surface 0.29 eV (31%) too low and the 3 recombinations 0.28 eV (22%) too high. In rev-vdW-DF2, 29 differences between them of over 0.2 eV (0.87 on average) were 58% off, and 86% had the right sign. So rev-vdW-DF2 missed our pass mark (0.2 eV and 25%, with differences under 50% off and 85% right in sign). RPBE met it. Trends between faces are barely tested. No measured case had a halogen, a precursor or a large ligand, or was on Mo or a silicide.", "In all 26 whole reactions that were checked against tabulated enthalpies (of metal halides, carbonyls and RuO₄), all four methods put the way from the gaseous precursor to the film too far uphill, by a mean 1.6 to 1.9 eV a molecule (47% to 57% of the mean size). Their spread doesn't show this error, and how it's shared among the steps is unknown.", "A random 162 steps were searched again on PET-MAD alone, about three times as hard and from another seed. In rev-vdW-DF2 its top was over 0.1 eV lower (about 14% of a typical barrier) in 24, and that much higher in 11. Only 10 of the lower ones were converged saddles that lead to the products, and those were at most 0.5 eV lower.", "As a test of the program alone, VASP made r²SCAN+rVV10 single points on the same structures for 1099 steps of smaller fragments without spin. Its barriers differed from our DFT code's by a mean 0.004 eV (0.6% of their mean size), and by at most 0.03."], "outcome": "The top is a saddle that was converged on DFT's forces, with a negative curvature along its mode. DFT relaxations from its two sides gave the structures before and after it. Those could stop at 0.05 eV/Å, so either may be a shelf and no true minimum.", "top_above_the_reactants_eV": {"rev-vdW-DF2": 0.91, "r²SCAN+rVV10": 1.01, "optB88-vdW": 0.86, "RPBE": 0.6, "range": "0.41 eV, 49% of their mean size (0.15 eV without RPBE)"}, "reaction_energy_eV": {"rev-vdW-DF2": 0.05, "r²SCAN+rVV10": 0.1, "optB88-vdW": 0.05, "RPBE": 0.01, "range": "0.09 eV, of values near zero (0.05 eV without RPBE)", "signs": "too near zero to tell"}, "rates": {"about": "By transition-state theory, at kT/h over the highest in free energy of the top and the two sides, with no tunnelling, diffusion or count of equivalent paths. Where two fragments meet, a constant is per site, and is to be multiplied by both coverages. The adsorbate's atoms vibrate harmonically on a rigid slab, with imaginary modes and those under 50 cm⁻¹ raised to that, which understates the entropy of what is loosely bound.", "°C": [200, 300, 400], "forward": {"rev-vdW-DF2_zero_point_change_to_the_top_eV": -0.07, "rev-vdW-DF2_prefactor_over_the_top_at_300_°C_per_s": "2.2e+13", "log10_rate_constant_per_s": {"rev-vdW-DF2": [4.4, 6.0, 7.1], "r²SCAN+rVV10": [3.2, 5.1, 6.3], "optB88-vdW": [4.8, 6.3, 7.4], "RPBE": [7.6, 8.7, 9.4], "range": [4.4, 3.6, 3.1], "range_without_RPBE": [1.6, 1.2, 1.1]}}, "backward": {"rev-vdW-DF2_zero_point_change_to_the_top_eV": -0.08, "rev-vdW-DF2_prefactor_over_the_top_at_300_°C_per_s": "3.9e+13", "log10_rate_constant_per_s": {"rev-vdW-DF2": [5.3, 6.8, 7.8], "r²SCAN+rVV10": [4.6, 6.2, 7.4], "optB88-vdW": [5.7, 7.1, 8.1], "RPBE": [8.1, 9.1, 9.8], "range": [3.5, 2.9, 2.4], "range_without_RPBE": [1.1, 0.9, 0.7]}}}, "in_rev-vdW-DF2": {"apart": {"Ni(tmeda)*": "Ni to 3 Ni and 3 Si; N to 1 Ni", "Ni*": "Ni to 4 Ni and 3 Si", "tmeda*": "N to 1 Ni (×2)"}, "along_the_path": {"before": {"eV_against_the_top_on_the_structures_mesh": -0.89, "parting_Ni1–N17_Å": 2.04, "bonded": "Ni to 3 Ni and 3 Si; N to 1 Ni"}, "top": {"eV_against_the_top_on_the_structures_mesh": 0.0, "parting_Ni1–N17_Å": 3.72, "bonded": "Ni to 4 Ni and 3 Si; N to 1 Ni"}, "after": {"eV_against_the_top_on_the_structures_mesh": -0.82, "parting_Ni1–N17_Å": 4.42, "bonded": "Ni to 4 Ni and 3 Si; N to 1 Ni (×2)"}}, "at_the_top": {"bonds_to_the_slab_Å": {"Ni1–Si(s)": [2.31, 2.31, 2.53], "Ni1–Ni(s)": [2.36, 2.5, 2.51, 2.7], "N6–Ni(s)": [2.08]}, "own_bonds_Å": {"C2–N6": 1.48, "N6–C7": 1.49, "N6–C11": 1.49, "C11–C14": 1.52, "C14–N17": 1.46, "N17–C18": 1.46, "N17–C22": 1.46}, "bader_charge_e": -0.06, "bader_charges_e": {"Ni1": -0.12, "C2": 0.29, "N6": -0.92, "C7": 0.29, "C11": 0.29, "C14": 0.33, "N17": -0.95, "C18": 0.34, "C22": 0.32}, "work_function_eV": {"clean": 4.95, "with_it": 3.65}, "d_band_centre_of_the_bonded_atoms_when_clean_eV": -1.64, "largest_move_of_a_slab_atom_Å": 0.52, "wavenumbers_cm-1": "65i 38 51 58 75 135 140 147 189 190 205 215 243 264 276 288 307 336 345 360 435 461 487 517 789 814 860 963 994 1013 1030 1052 1060 1078 1089 1121 1133 1156 1184 1214 1252 1261 1289 1323 1369 1382 1389 1404 1405 1409 1411 1414 1423 1434 1437 1440 1443 1451 1452 2780 2799 2810 2863 2867 2886 2893 2902 2914 2928 2979 2999 3005 3020 3021 3049", "structure_Å": "Ni1 0.00 0.00 0.34; C2 -0.88 4.05 2.47; H3 -1.16 4.99 1.96; H4 -1.05 4.16 3.56; H5 -1.51 3.24 2.07; N6 0.55 3.75 2.20; C7 1.36 4.85 2.80; H8 2.42 4.71 2.56; H9 1.03 5.80 2.36; H10 1.22 4.87 3.89; C11 0.84 2.45 2.87; H12 0.33 1.67 2.29; H13 0.39 2.48 3.89; C14 2.33 2.11 2.98; H15 2.76 2.57 3.90; H16 2.86 2.55 2.11; N17 2.56 0.67 2.94; C18 1.86 -0.05 4.00; H19 0.78 0.10 3.92; H20 2.19 0.27 5.02; H21 2.07 -1.12 3.89; C22 3.99 0.38 2.99; H23 4.45 0.68 3.96; H24 4.51 0.94 2.19; H25 4.16 -0.69 2.82; Ni(s) -0.16 -0.18 -2.01; Ni(s) 1.48 1.58 -1.27; Si(s) -1.71 -1.81 -0.13; Si(s) -0.68 2.01 -0.58; Si(s) 2.04 -0.59 -0.56; Ni(s) -2.26 0.31 -0.69; Ni(s) 0.43 -2.25 -0.70; Ni(s) 0.86 3.65 0.15"}}, "run_times": ["a search for a fragment's poses with the learned potential PET-MAD (97 atoms): 761 s on 16 vCPUs (AMD EPYC).", "a search for a step's saddles with the learned potential PET-MAD (97 atoms): 2,198 s on 16 vCPUs (Intel Xeon).", "rev-vdW-DF2 search for a saddle and its ends in our DFT code, with the learned potential PET-MAD choosing the steps, 2 runs (97 atoms): 1,185 to 1,583 s each on 16 vCPUs (AMD EPYC, Intel Xeon).", "rev-vdW-DF2 relaxation of a slab in our DFT code (72 atoms): 23 s on 16 vCPUs (AMD EPYC).", "rev-vdW-DF2 single point on a slab in our DFT code, with a search for lower electronic states, 3 runs (72 to 97 atoms): 17 to 240 s each on 16 vCPUs (AMD EPYC).", "r²SCAN+rVV10 single point on a slab in our DFT code, with a search for lower electronic states, 2 runs (72 to 97 atoms): 100 to 138 s each on 16 vCPUs (AMD EPYC).", "optB88-vdW single point on a slab in our DFT code, with a search for lower electronic states, 2 runs (72 to 97 atoms): 37 to 46 s each on 16 vCPUs (AMD EPYC).", "RPBE single point on a slab in our DFT code, with a search for lower electronic states, 2 runs (72 to 97 atoms): 30 to 35 s each on 16 vCPUs (AMD EPYC).", "searches for saddles and their ends with a learned potential, and not DFT (97 atoms): 25 s on one shared H100.", "rev-vdW-DF2 force constants of an adsorbate by finite differences in our DFT code, 5 runs (97 atoms): 402 to 1,209 s each on 16 vCPUs (AMD EPYC, Intel Xeon)."]}